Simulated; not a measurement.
{"formula": "Rb2HgTe", "space_group": "Fm-3m", "property": "band gap", "method": {"name": "HSE06, without phonons or spin–orbit coupling, but for the values that name the coupling", "program": "dft", "known_error": "In our tests on 150 semiconductors to which it gave 1 to 4 eV, HSE06 missed the measured gap by 0.3 eV on average, and was up to about 1 eV too narrow in ionic ones."}, "notes": ["The change that spin–orbit coupling makes to the gap is from HSE06 made self-consistent with it.", "In our tests on 16 gaps under 4 eV, HSE06 with the coupling was 0.2 eV narrower than measured on average, and it can be 1 eV narrower in an ionic crystal."], "structure": {"cell": {"a": 8.505}, "sites": [["Rb", "8c", 0.25, 0.25, 0.25], ["Hg", "4a", 0, 0, 0], ["Te", "4b", 0.5, 0.5, 0.5]], "relaxed_in": "r²SCAN+rVV10", "starting_structure": "a calculated one from the Alexandria database"}, "values": {"band_gap_eV": 2.63, "gap_type": "direct", "valence_top_at": "L", "conduction_bottom_at": "L", "least_direct_gap_eV": 2.63, "band_gap_with_spin_orbit_eV": 2.28, "least_direct_gap_with_spin_orbit_eV": 2.28}, "ground_state": {"method": "r²SCAN+rVV10", "program": "dft", "energy_above_hull_meV_per_atom": 6, "band_gap_eV": 2.33, "band_gap_with_spin_orbit_eV": 1.95, "magnetic_order": "none"}, "run_times": {"this_property": ["HSE06 single point with band energies, 2 runs (4 atoms): 5 s (3×3×3 k-mesh, bands at 1 k-point) and 7 s (4×4×4 k-mesh, bands at 4 k-points) on 16 vCPUs (Intel Xeon).", "HSE06+SOC single point with band energies (4 atoms, 3×3×3 k-mesh, bands at 1 k-point): 25 s on 16 vCPUs (Intel Xeon).", "Together these used 9.9 vCPU-minutes."]}}